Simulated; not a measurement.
{"formula": "CoNiZnSn", "space_group": "F-43m", "property": "Bader charges", "method": {"name": "r²SCAN, with Bader's analysis of the density", "program": "our DFT code", "known_error": "In our tests on over 100 crystals, our DFT code's and VASP's mean charges of an element differed by 0.01 e in the median, and by about 0.3 e at most, in perchlorates, where our DFT code's match a calculation with all the electrons."}, "notes": ["A Bader charge is not an oxidation state: in a salt it's usually smaller, and in an alloy it also counts how the atoms share the space.", "Our own script averages the atoms' charges, and gives any maximum of the density on a bond between two like atoms of a non-metal or metalloid to those atoms.", "Electrons between the atoms, as in an electride, count as an atom's unless the density has a maximum there.", "The values leave out spin–orbit coupling.", "The remaining notes are on the crystal's structure and ground state.", "r²SCAN puts the magnetic metals Cr, Fe and Co too low in energy beside many of their compounds, so one that has been made can seem unstable, most of all where that element is among its competing phases.", "r²SCAN can give a metal moments that are too large, or that the real one lacks, and can choose the wrong order."], "values": {"mean_charges_e": {"Co": -0.16, "Ni": -0.37, "Zn": 0.28, "Sn": 0.26}, "mean_basin_volumes_Å3": {"Co": 12.7, "Ni": 13.0, "Zn": 11.8, "Sn": 16.7}}, "structure": {"cell": {"a": 6.006}, "sites": [["Co", "4a", 0, 0, 0], ["Ni", "4b", 0.5, 0.5, 0.5], ["Zn", "4c", 0.25, 0.25, 0.25], ["Sn", "4d", 0.75, 0.75, 0.75]], "relaxed_in": "r²SCAN", "starting_structure": "a calculated one from the Alexandria database"}, "ground_state": {"method": "r²SCAN", "program": "our DFT code", "energy_above_hull_meV_per_atom": 98, "magnetic_order": "ferromagnetic"}, "run_times": {"this_property": ["Our DFT code, r²SCAN single point with Bader charges (4 atoms, 16×16×16 k-mesh, spin-polarised): 35 s on 4 vCPUs (AMD EPYC)."]}}